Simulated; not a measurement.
{"formula": "Y2CdF8", "space_group": "C2/m", "property": "refractive index and optical absorption", "method": {"name": "r²SCAN by independent particles, moved to HSE06's gap, without excitons, local fields, phonons or spin–orbit coupling", "program": "dft", "known_error": "In our tests on 54 crystals with direct gaps over 1.2 eV, it missed the refractive index measured below the gap by 3% on average, while Abbe numbers were about a quarter too high, and absorption near the edge was often only half the measured."}, "notes": ["The onsets rest on HSE06's gap, which is too narrow in such halides, and leave out excitons, which lower a real edge and so take back part of that error. In our tests on five, that gap lay from 1.5 eV under the measured edge of absorption to 0.3 above it.", "The remaining notes are on the crystal's structure and ground state.", "The gap of a halide in r²SCAN is typically 25 to 35% too narrow, by our tests."], "structure": {"cell": {"a": 14.285, "b": 3.646, "c": 5.433, "beta": 109.66}, "sites": [["Y", "4i", 0.3242, 0, 0.3155], ["Cd", "2a", 0, 0, 0], ["F", "4i", 0.0965, 0, 0.4481], ["F", "4i", 0.1786, 0, 0.9625], ["F", "4i", 0.2843, 0, 0.6761], ["F", "4i", 0.4601, 0, 0.1937]], "relaxed_in": "r²SCAN", "starting_structure": "a calculated one from the Alexandria database"}, "values": {"refractive_index_at_long_wavelengths": 1.58, "electronic_permittivity": 2.5, "refractive_index_at_589_nm": 1.59, "refractive_index_at_589_nm_by_polarisation": {"at 37° from a": 1.57, "at 17° from c": 1.6, "along b": 1.6}, "birefringence_at_long_wavelengths": 0.032, "birefringence_at_589_nm": 0.033, "abbe_number": 90, "onset_of_direct_absorption_at_1_per_μm_eV": 7.64, "onset_above_band_gap_eV": 0.16, "onset_of_direct_absorption_at_10_per_μm_eV": 8.3, "direct_absorption_at_589_nm_per_μm": 0, "efficiency_of_an_ideal_solar_cell_0.5_μm_thick_by_direct_absorption_percent": 0.0}, "ground_state": {"method": "r²SCAN", "program": "dft", "energy_above_hull_meV_per_atom": 30, "magnetic_order": "none"}, "notes_on_the_results": {"notes": ["Every transition is moved up by 1.44 eV, which makes the least direct gap 7.58 eV, as in HSE06. The band gap in HSE06 is 7.48 eV, and without phonons nothing is absorbed between the two.", "The transition across r²SCAN's least direct gap, at Γ, is weak: its Kane energy 2|p|²/m is 0.96 eV, as a mean over polarisations. That is summed over the 2 transitions within about 0.03 eV of the lowest. The first transition at that point whose mean Kane energy is 1 eV or more lies 0.41 eV higher.", "Some polarisation reaches 1 per μm at 7.59 eV, and at 7.95 eV all of them do, a spread of 0.36 eV. The first polarisation lies perpendicular to the bc plane and the last along b, 90° apart.", "Up to 15 eV, the mean ε₂, smoothed by 0.1 eV, has peaks of 0.80 at 9.7 eV and 4.3 at 13.0 eV."]}, "run_times": {"this_property": ["HSE06 single point with band energies (11 atoms, 48 k-points, bands at 4 k-points): 24 s on 16 vCPUs (Intel Xeon).", "r²SCAN single point with independent-particle optics (11 atoms, 135 k-points, 92 bands, k·p interpolation between the k-points): 63 s on 4 vCPUs (Intel Xeon).", "r²SCAN single point with independent-particle optics (11 atoms, 135 k-points, 1 k-point for the optics, 32 empty bands): 25 s on 4 vCPUs (Intel Xeon).", "Together these used 12 vCPU-minutes."]}}